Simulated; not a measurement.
{"formula": "Na2ReF7", "space_group": "C2/c", "property": "orbital make-up of the electronic states", "method": {"name": "r²SCAN, with Löwdin's projections of the states", "program": "our DFT code", "known_error": "In our tests on 61 crystals, our DFT code and VASP agreed within 0.05 eV on a centre and 1 point on a share nine times in ten, but another choice of orbitals often changes a share by 10 to 60% of itself, and typically moves a centre by 0.1 eV, or by 0.3 for an early metal's d and 0.7 for a metal's p."}, "notes": ["Our DFT code projects the states on free atoms' orbitals, made orthogonal by Löwdin's method, and our own script averages over energy, so counts and shares are approximate.", "A shell's centre is the mean energy of the middle 80% of its filled states, over all its element's atoms, and its marks are the means around their 10% and 90% points. Its count includes its share of the bonds, so a formally empty shell has one too.", "What a shell has below the lowest energy that is counted, as in the 2s bands of N, O and F, is left out, so its count can be short.", "Energies are from the valence-band top, and states are counted down to −12 eV. A shell may have gaps between its marks, so its centre is a mean and needn't be a level. Weight in a distant band can pull a mark far out, and the centre too.", "The shares of the highest filled and the lowest empty state are means over any states that are degenerate with them. Those within 0.3 eV can differ, since a flatter band nearby can outweigh that state.", "The rest of the states lies in shells that aren't named, such as most elements' outer s, or in no orbital, as between the atoms. Most metals' empty p shells aren't projected on, so their neighbours' counts and shares take in part of that weight.", "These states are calculated without spin–orbit coupling, which would split Re 5d.", "The remaining notes are on the crystal's structure and ground state.", "With spin–orbit coupling a gap in r²SCAN is usually too narrow, so it needn't be nearer the real one than the gap without.", "The magnetic orders were compared without spin–orbit coupling, which is strong on Re, and can change which is lowest.", "r²SCAN can choose the wrong magnetic order, or give one to a crystal that really has none."], "caution": "The crystal's structure or ground state is in some doubt; see the notes after the results.", "values": {"filled_shells": {"Re 5d": {"electrons_per_atom": 4.0, "centre_eV": -4.91, "lower_mark_eV": -7.3, "upper_mark_eV": 0.0}, "F 2p": {"electrons_per_atom": 5.6, "centre_eV": -4.78, "lower_mark_eV": -7.1, "upper_mark_eV": -3.3}}, "shares_within_0.3_eV_of_the_valence_band_top_percent": {"Re 5d": 63, "F 2p": 34, "the rest": 3}, "shares_within_0.3_eV_of_the_conduction_band_bottom_percent": {"Re 5d": 76, "F 2p": 21, "the rest": 3}, "shares_of_the_highest_filled_state_percent": {"Re 5d": 62, "F 2p": 36, "the rest": 3}, "shares_of_the_lowest_empty_state_percent": {"Re 5d": 76, "F 2p": 21, "the rest": 3}}, "structure": {"cell": {"a": 12.469, "b": 6.135, "c": 8.615, "beta": 128.01}, "sites": [["Na", "8f", 0.1927, 0.0806, 0.2887], ["Re", "4e", 0, 0.6261, 0.25], ["F", "4e", 0, 0.9428, 0.25], ["F", "8f", 0.0872, 0.3272, 0.027], ["F", "8f", 0.1192, 0.3723, 0.3766], ["F", "8f", 0.1627, 0.2995, 0.7774]], "relaxed_in": "r²SCAN", "starting_structure": "a calculated one from the Alexandria database"}, "ground_state": {"method": "r²SCAN", "program": "our DFT code", "energy_above_hull_meV_per_atom": 2, "magnetic_order": "antiferromagnetic"}, "notes_on_the_results": {"notes": ["The remaining notes are on the crystal's structure and ground state.", "Without a U, the gap in r²SCAN of a compound with moments on an open d shell can be several times too narrow."]}, "run_times": {"this_property": ["Our DFT code, r²SCAN single point with density of states (20 atoms, 5×5×5 k-mesh, 11×11×11 k-mesh for the density of states, spin-polarised): 3.3 min on 16 vCPUs (AMD EPYC)."]}}